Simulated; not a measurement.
{"fragment": "Mo(PF3)4", "formula": "MoP4F12", "face": "Mo(110)", "about": "Part of a network of reactions for the thermal atomic layer deposition of Mo on itself. The slab was cut from the crystal at rev-vdW-DF2's lattice (a = 3.149 Å), and is 6.7 Å thick, with its lowest 50% of atoms held. In rev-vdW-DF2's tests of this slab with Cl, CO and an adatom, a finer k-mesh than the energies' moved an energy of adsorption by up to 0.03 eV (1.5%), a wider cell (where the site was the same) by 0.02 eV (0.8%), and more held layers by 0.02 eV (0.9%), where the percentages are of those energies' mean size. ", "method": "Plane-wave PAW DFT. rev-vdW-DF2 made the structures and vibrations, from starts that learned potentials proposed, and r²SCAN+rVV10, optB88-vdW and RPBE are single points on those structures. optB88-vdW is close kin to rev-vdW-DF2, so their agreement shows little, and RPBE has no dispersion, so it binds large fragments too weakly. A star marks what is adsorbed. Each fragment is alone in its cell on a clean face, where a film that grows is crowded and rough. Energies are electronic, with no zero-point energy unless they say so. The slab is Mo100, with its lowest 50 atoms held, in a cell of 1.75 nm² by 25 Å, with a dipole correction. Its k-mesh is 2×2 shifted for structures and 3×3 for energies, which are extrapolated from a Gaussian smearing of 0.2 eV. Each energy had a search for lower electronic states. rev-vdW-DF2's also tested for a magnet, and the other methods have spin only where it found one. Free molecules and solids were relaxed in rev-vdW-DF2 too, in cells and meshes of their own, and each method has one cutoff for them and the slab. Atoms count as bonded within 1.22 times the sum of their covalent radii plus 0.1 Å, and hollows of different stacking aren't told apart. Wavenumbers are with the slab held still, so by the reduced mass the stretch of a bond to one of its atoms is too low, by up to about half where that atom is much the lighter.", "search": "The learned potential PET-MAD relaxed 112 starts, which were made by docking it at random sites. It then tried 96 changes to the lowest. Another learned potential relaxed 144 more starts. DFT relaxed 5 of the proposed structures. Its state came from none of those searches' starts, but from a second search or a saddle's descent.", "known_errors": ["Against 9 binding energies of H, O and small molecules on Ru, Rh and Ir, derived from measurements, the mean absolute error was 0.33 eV (29% of the mean size) in rev-vdW-DF2, 0.49 (43%) in r²SCAN+rVV10, 0.33 (29%) in optB88-vdW and 0.29 (25%) in RPBE. In rev-vdW-DF2, all of them were too strong. RPBE's error is mostly that of NH₃ and two alkanes, which it binds too weakly or not at all. In rev-vdW-DF2, 7 differences between them of over 0.2 eV (0.61 on average) were 25% off, and 100% had the right sign. So rev-vdW-DF2 missed our pass mark (0.2 eV and 25%, with differences under 50% off and 85% right in sign). Trends between faces are barely tested. No measured case had a halogen, a precursor or a large ligand, or was on Mo or a compound.", "In all 26 whole reactions that were checked against tabulated enthalpies (of metal halides, carbonyls and RuO₄), all four methods put the way from the gaseous precursor to the film too far uphill, by a mean 1.6 to 1.9 eV a molecule (47% to 57% of the mean size). Their spread doesn't show this error, and how it's shared among the steps is unknown.", "A random 75 early fragments were searched again, about three times as hard and from another seed. In rev-vdW-DF2 that found a state over 0.1 eV lower (3% of a mean formation energy) in 6 of them, by at most 0.8 eV. The larger ones among them had had about 50 to 65 starts on PET-MAD, where later ones have 112."], "first_starts_that_became_something_else_on_PET-MAD": {"Mo(PF2)(PF)(PF3)2* + 3 F*": 12, "Mo(PF2)2(PF)(PF3)* + 4 F*": 11, "Mo(PF2)(PF3)3* + F*": 10, "Mo(PF)(PF3)3* + 2 F*": 10, "others": 46}, "formation_energy_eV": {"reaction": "Mo(solid) + 12 HF(g) + 4 PH3(g) → Mo(PF3)4* + 12 H2(g)", "rev-vdW-DF2": -9.65, "r²SCAN+rVV10": -10.91, "optB88-vdW": -10.34, "RPBE": -5.53, "range": "5.38 eV, 59% of their mean size (1.26 eV without RPBE)", "signs": "agree"}, "in_rev-vdW-DF2": {"bonded": "Mo to 4 Mo; P to 3 Mo; F to 1 Mo (×3); P to 1 Mo", "bonds_to_the_slab_Å": {"Mo1–Mo(s)": [2.52, 2.78, 3.08, 3.13], "P11–Mo(s)": [2.32, 2.88, 2.95], "F12–Mo(s)": [2.55], "F13–Mo(s)": [2.32], "P15–Mo(s)": [3.03], "F16–Mo(s)": [2.37]}, "own_bonds_Å": {"Mo1–P3": 2.36, "F2–P3": 1.58, "P3–F4": 1.59, "P3–F5": 1.59, "Mo1–P7": 2.35, "F6–P7": 1.58, "P7–F8": 1.59, "P7–F9": 1.59, "Mo1–P11": 3.1, "F10–P11": 1.6, "P11–F12": 1.65, "P11–F13": 1.71, "Mo1–P15": 2.27, "F14–P15": 1.62, "P15–F16": 1.68, "P15–F17": 1.59}, "bader_charge_e": -1.26, "bader_charges_e": {"Mo1": 0.37, "F2": -0.79, "P3": 2.19, "F4": -0.81, "F5": -0.81, "F6": -0.79, "P7": 2.18, "F8": -0.81, "F9": -0.8, "F10": -0.79, "P11": 1.67, "F12": -0.8, "F13": -0.79, "F14": -0.82, "P15": 1.93, "F16": -0.81, "F17": -0.79}, "work_function_eV": {"clean": 4.84, "with_it": 5.4}, "d_band_centre_of_the_bonded_atoms_when_clean_eV": -0.2, "largest_move_of_a_slab_atom_Å": 0.18, "wavenumbers_cm-1": "27 33 36 40 45 48 61 73 77 83 94 103 113 119 121 169 174 181 181 186 198 203 212 219 269 284 291 305 321 341 345 350 353 361 373 471 474 481 489 519 566 645 688 735 765 769 782 790 794 799 840", "poses_and_their_eV_above_it_on_the_structures_mesh": [["Mo to 4 Mo; P to 3 Mo; F to 1 Mo (×3); P to 1 Mo", 0.0], ["Mo to 4 Mo; P to 1 Mo (×2); F to 1 Mo (×2)", 0.06], ["Mo to 4 Mo; F to 1 Mo (×2)", 0.1]], "structure_Å": "Mo1 0.00 0.00 2.17; F2 -1.74 0.51 5.09; P3 -1.83 0.61 3.51; F4 -2.38 2.11 3.46; F5 -3.25 -0.10 3.37; F6 1.42 -0.59 5.25; P7 1.56 -0.87 3.70; F8 3.08 -0.42 3.56; F9 1.82 -2.43 3.81; F10 -1.61 -2.36 3.68; P11 -1.38 -2.78 2.15; F12 -0.28 -3.94 2.54; F13 -2.66 -3.90 2.31; F14 2.28 2.61 2.70; P15 0.78 2.02 2.87; F16 0.06 3.45 2.40; F17 0.70 2.42 4.41; Mo(s) 1.71 -1.55 0.05; Mo(s) 0.81 1.03 0.01; Mo(s) -1.08 -1.61 0.17; Mo(s) -1.97 1.02 0.03; Mo(s) -2.88 -4.16 0.01; Mo(s) -0.05 -4.18 0.01; Mo(s) -0.14 3.61 0.04"}, "run_times": ["a search for a fragment's poses with the learned potential PET-MAD (117 atoms): 1,338 s on 16 vCPUs (AMD EPYC).", "relaxations with a learned potential, and not DFT (117 atoms): 39 s on one shared H100.", "rev-vdW-DF2 relaxation of a slab, 6 runs (100 to 117 atoms): 112 to 656 s each on 16 vCPUs (AMD EPYC).", "rev-vdW-DF2 single point on a slab, with a search for lower electronic states, 3 runs (100 to 117 atoms): 64 to 815 s each on 16 vCPUs (AMD EPYC).", "r²SCAN+rVV10 single point on a slab, with a search for lower electronic states, 2 runs (100 to 117 atoms): 253 to 470 s each on 16 vCPUs (AMD EPYC).", "optB88-vdW single point on a slab, with a search for lower electronic states, 2 runs (100 to 117 atoms): 78 to 156 s each on 16 vCPUs (AMD EPYC).", "RPBE single point on a slab, with a search for lower electronic states, 2 runs (100 to 117 atoms): 63 to 165 s each on 16 vCPUs (AMD EPYC).", "a run of the DFT code that needed more memory (117 atoms): 927 s on 16 vCPUs (AMD EPYC).", "rev-vdW-DF2 single point on a slab, with a search for lower electronic states (117 atoms): 421 s on 32 vCPUs (AMD EPYC).", "rev-vdW-DF2 force constants of an adsorbate by finite differences in the DFT code, 3 runs (117 atoms): 1,600 to 2,315 s each on 16 vCPUs (AMD EPYC)."]}